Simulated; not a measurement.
{"formula": "PbBiO2Cl", "space_group": "Cmcm", "property": "an insulator's quasiparticle gap, with spin–orbit coupling", "method": {"name": "G₀W₀ with spin–orbit coupling, starting from the crystal as relaxed in r²SCAN", "program": "dft", "run_in": "G₀W₀ with spin–orbit coupling", "as_run": ["G₀W₀ from r²SCAN, by the DFT code, on the structure that r²SCAN relaxed in the DFT code, with the screening's full dependence on frequency and without phonons. Each band edge is then moved as spin–orbit coupling moves it in r²SCAN."], "by_quantity": ["band gap, least direct gap: G₀W₀ from r²SCAN, plus r²SCAN's shift by spin–orbit coupling"], "in_general": "One step of many-body perturbation theory corrects the band edges, usually r²SCAN's. With elements beyond Ni, each then moves as spin–orbit coupling moves it in r²SCAN. Excitons and phonons are left out. On 23 heavy-atom crystals it missed measured gaps by 0.2 eV on average and 0.9 at worst, mostly too wide. Beyond those, CsF's was 0.8 too narrow. Copper's filled d levels make gaps about 1 eV too narrow, probably partly because our basis is incomplete. The DFT code calculates the quasiparticle levels, and r²SCAN's with and without the coupling. Our own scripts extrapolate the first in plane waves and k-points, interpolate them onto the crystal's denser bands, and add the coupling's effect.", "caveats": ["No parameter was fitted to measurement, but r²SCAN is G₀W₀'s usual start here because it came nearest to measured gaps in tests, which may have included this crystal."]}, "notes": ["G₀W₀ from r²SCAN, by the DFT code, on the structure that r²SCAN relaxed in the DFT code, with the screening's full dependence on frequency and without phonons. Each band edge is then moved as spin–orbit coupling moves it in r²SCAN."], "caution": "Some of these results are doubtful; see the notes after them.", "values": {"band_gap_by_G₀W₀_plus_r²SCAN's_shift_by_spin–orbit_coupling_in_eV": 3.3, "least_direct_gap_by_G₀W₀_plus_r²SCAN's_shift_by_spin–orbit_coupling_in_eV": 3.34, "excess_of_the_least_direct_gap_over_the_band_gap_by_G₀W₀_plus_r²SCAN's_shift_by_spin–orbit_coupling_in_eV": 0.04}, "structure": {"cell": {"a": 5.649, "b": 12.501, "c": 5.592}, "sites": [["Pb", "4c", 0, 0.1064, 0.25], ["Bi", "4c", 0, 0.4118, 0.25], ["O", "8e", 0.2634, 0, 0], ["Cl", "4c", 0, 0.7549, 0.25]], "relaxed_in": "r²SCAN", "starting_structure": "a measured one from the Crystallography Open Database"}, "notes_on_the_results": {"notes": ["Band gap in G₀W₀, with spin–orbit coupling: 3.30 eV, indirect, from a point near k = (0.12, 0, 0.12) to Γ. At their nearest, the two edges' k-points lie 0.20 Å⁻¹ apart. The least direct gap is 3.34 eV, at Γ. Here k is in the reciprocal axes of the conventional cell.", "Without the coupling the band gap is 3.49 eV, indirect, from a point near k = (0.12, 0, 0.12) to Γ. At their nearest, the two edges' k-points lie 0.20 Å⁻¹ apart. The least direct gap is 3.51 eV, at Γ. In r²SCAN the valence-band top lies elsewhere, at a point near k = (0.58, 0, 0.42). G₀W₀ puts the band there 0.14 eV below its own top. The steps and the error that follow are of that gap.", "In r²SCAN, G₀W₀'s two edge states lie 2.57 eV apart. With bare exact exchange in place of r²SCAN's exchange and correlation they would lie 9.1 eV apart, so screening takes back 5.6 eV. The quasiparticles' weights Z are 0.77 at the top and 0.83 at the bottom.", "Convergence: 48 k-points, with the screening and the empty bands cut off at 100 eV, give an unconverged 3.07 eV. Extrapolating the mesh, from 27 and 48 points, changes that by −0.01 eV. Extrapolating the basis, by runs with harder PAW files and cutoffs of up to 260 eV on a coarser mesh, and by a remainder that is fitted to higher cutoffs in small cells, changes it by +0.43 eV. An edge lies between the mesh's points, where the correction is interpolated. The numerical error is about ±0.12 eV, mostly from interpolating between the mesh's k-points."], "on_the_method": {"caveats": ["An edge lies between the mesh's points, where the correction is interpolated. The numerical error is about ±0.12 eV, mostly from interpolating between the mesh's k-points."], "uncertainty_of_the_calculation": {"band gap": "0.12 eV"}}}, "run_times": {"this_calculation": ["G₀W₀@r²SCAN quasiparticle energies with their ground state, 4 runs (10 atoms): from 7 s (4 k-points, 496 bands, 100 eV screening cutoff) to 23 s (4 k-points, 1,014 bands, 165 eV screening cutoff) on 4 vCPUs, summing to 60 s.", "G₀W₀@r²SCAN quasiparticle energies with their ground state, 2 runs (10 atoms): 16 s (48 k-points, 496 bands, 100 eV screening cutoff) and 27 s (4 k-points, 1,944 bands, 260 eV screening cutoff) on 16 vCPUs.", "r²SCAN single point with band energies, 2 runs (10 atoms, 48 k-points): 5 s (bands at 2 k-points) and 6 s (bands at 14 k-points) on 4 vCPUs (AMD EPYC).", "r²SCAN+SOC single point with band energies (10 atoms, 48 k-points, with a search for the band edges over many further k-points): 24 s on 16 vCPUs (AMD EPYC).", "Together these used 23 vCPU-minutes."]}}